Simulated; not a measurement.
{"formula": "Cu6Zn", "space_group": "R-3", "property": "plasma frequency and Fermi velocity", "method": {"name": "r²SCAN", "program": "The DFT code and BoltzTraP2 26.3.1", "known_error": "In our tests on 28 metals, its plasma frequencies missed the measured ones by 13% in the median and were mostly too high, most of all in the magnets Fe and FeSn, at 1.7 and 2.6 times the measured."}, "notes": ["BoltzTraP2 interpolated the bands from 11496 irreducible k-points. The sums over the Fermi surface are at 300 K, without spin–orbit coupling. The plasma frequency is Drude's, unscreened. All electrons are taken to have one mean free path λ, which isn't calculated. Correlations that make electrons heavier are left out."], "caution": "The crystal's structure or ground state is in some doubt; see the notes after the results.", "values": {"plasma_frequency_eV": 8.62, "rms_fermi_velocity_1e5_m_per_s": 10.7, "resistivity_times_mean_free_path_1e-16_ohm_m2": 7.27, "lowest_plasma_frequency_eV": 8.6, "highest_plasma_frequency_eV": 8.63, "resistivity_times_mean_free_path_along_best_axis_1e-16_ohm_m2": 6.92, "resistivity_times_mean_free_path_along_worst_axis_1e-16_ohm_m2": 7.46}, "structure": {"cell": {"a": 10.702, "c": 2.487}, "sites": [["Cu", "18f", 0.0492, 0.2405, 0.6535], ["Zn", "3a", 0, 0, 0]], "relaxed_in": "r²SCAN", "starting_structure": "a calculated one from the Alexandria database"}, "ground_state": {"method": "r²SCAN", "program": "dft", "energy_above_hull_meV_per_atom": 42, "magnetic_order": "none"}, "notes_on_the_results": {"notes": ["The plasma frequency is 8.63 eV in the ab plane and 8.60 along c, with a root mean square of 8.62. On their own k-mesh, these sums have 0.29 states per eV and atom at the Fermi level.", "The resistivity times λ is 7.46 × 10⁻¹⁶ Ω m² in the ab plane and 6.92 along c, with a harmonic mean of 7.27.", "The remaining notes are on the crystal's structure and ground state.", "Another structure of this formula, one built by analogy with a form of LiCu₆, in space group R-3 too but with its atoms arranged differently, lies 40 meV per atom below the crystal."]}, "run_times": {"this_property": ["r²SCAN single point with band energies (7 atoms, 640 k-points, bands at 181 k-points): 11 s on 4 vCPUs (AMD EPYC).", "r²SCAN single point with band energies, 22 runs (7 atoms, 640 k-points): from 9 s (bands at 623 k-points) to 59 s (bands at 1,045 k-points) on 16 vCPUs, summing to 9.3 min.", "BoltzTraP2, band interpolation and Boltzmann transport, 3 runs (7 atoms, 7 bands): from 12 s (181 irreducible k-points) to 13 s (1,246 irreducible k-points) on 4 vCPUs (Intel Xeon), summing to 37 s.", "BoltzTraP2, band interpolation and Boltzmann transport, 2 runs (7 atoms, 7 bands): 39 s (3,706 irreducible k-points) and 7.1 min (11,496 irreducible k-points) on 32 vCPUs.", "Together these used 6.7 vCPU-hours."]}}